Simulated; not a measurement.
{"formula": "CaPd6Bi2", "space_group": "P-3m1", "property": "optical response and colour of a metal", "method": {"name": "r²SCAN", "program": "dft", "known_error": "In our tests on 21 metals, its reflectance near 633 nm missed the measured one by 4 percentage points in the median, but by 19 to 28 in copper, TiN and AuAl₂, and in an earlier test by 38 in VN."}, "notes": ["The spectrum is that of independent particles, without local fields or spin–orbit coupling. The free electrons' damping isn't calculated, but taken as 0.1 eV. The transitions between bands are smeared by 0.1 eV, and their lifetimes, which would smooth peaks and dips, are left out.", "A reflectance is a flat surface's at normal incidence, and the colour is that of its mirror reflection in daylight. They and ε are means over polarisations. The film is free-standing and has that mean ε, and the sunlight is AM1.5G. The sphere is far smaller than the wavelength, and a value for a range is a mean over photon energy.", "The lowest plasmon is taken as the first energy at which ε₁ rises through zero with an ε₂ under 2, or under 5 if that zero is sharp. The strongest peak of energy loss can lie far higher. Over 8 eV ε₁ often grazes zero, so the plasmon can be many eV wide, and another zero could have counted. Its energy hasn't been tested against measurement."], "structure": {"cell": {"a": 4.659, "c": 9.038}, "sites": [["Ca", "1a", 0, 0, 0], ["Pd", "2c", 0, 0, 0.3433], ["Pd", "2d", "1/3", "2/3", 0.1706], ["Pd", "2d", "1/3", "2/3", 0.4715], ["Bi", "2d", "1/3", "2/3", 0.7663]], "relaxed_in": "r²SCAN", "starting_structure": "a calculated one from the Alexandria database"}, "values": {"unscreened_plasma_energy_of_free_electrons_eV": 4.97, "least_unscreened_plasma_energy_over_polarisations_eV": 4.33, "polarisation_of_plasmon_and_onset": "across c", "lowest_plasmon_eV": 11.04, "interband_onset_eV": null, "reflectance_percent": {"450 nm": 48, "550 nm": 52, "633 nm": 60, "650 nm": 60}, "permittivity_at_633_nm": {"ε1": -6.6, "ε2": 16}, "interband_ε2": {"0.5 eV": 38, "0.75 eV": 37, "1 eV": 28, "1.25 eV": 23, "1.5 eV": 20, "2 eV": 15, "3 eV": 10, "5 eV": 6.3}, "plasmonic_quality_−ε1/ε2_at_633_nm": 0.4, "colour_CIELAB": {"L*": 78, "a*": 3, "b*": 6, "C*": 7}, "sunlight_absorbed_by_an_opaque_piece_percent": 39, "daylight_through_a_10_nm_film_percent": 32, "width_of_hyperbolic_range_eV": 0.0, "absorption_of_a_small_sphere_in_water_um2_per_um3": {"400 to 700 nm": 21, "700 to 1350 nm": 5.9}, "mean_interband_ε2_from_800_to_2500_nm": 28}, "ground_state": {"method": "r²SCAN", "program": "dft", "energy_above_hull_meV_per_atom": 59, "magnetic_order": "none"}, "notes_on_the_results": {"notes": ["The free electrons' plasma energy is 4.97 eV (5.3 across c and 4.3 along c). The plasmon is given for light polarised across c, where the crystal conducts best. That polarisation's ε₁ first rises through zero at 4.25 eV, but with an ε₂ of 7.0 that is too damped to count as a plasmon. The lowest zero that is sharp, or has little loss, is the plasmon at 11.04 eV.", "Up to 8 eV, the mean ε₂ of the transitions between bands has a local peak of 5.1 at 6.8 eV. For light polarised across c, the ε₂ of the transitions between bands is already over 1 at 0.3 eV, the lowest energy that is looked at, so no onset is given. A clear window, in which it stays under 1 just above the plasmon, is looked for only where the plasmon lies under 5 eV.", "At 633 nm, depending on the polarisation, it reflects 59% across c and 62% along c, a contrast of 3 points.", "The absorption of a small sphere of it in water has no strong, clear peak between 0.5 and 5 eV, but rises to 74 μm² per μm³ by 5 eV. The sphere's plasmon needs ε₁ near −3.5 and a small ε₂.", "From 6.65 eV to 6.86 eV, ε₁ is negative for one polarisation and positive for another, and that is the widest of several such stretches. But to count as hyperbolic it has to be larger in size than ε₂ in both, and no such range is 0.05 eV wide. Within that stretch it comes nearest at 6.72 eV, where ε is 0.37 + 5.1i across c and −0.36 + 5.0i along c."]}, "run_times": {"this_property": ["r²SCAN single point with independent-particle optics (9 atoms, 450 k-points, 161 bands, k·p interpolation between the k-points): 1.8 min on 4 vCPUs (AMD EPYC)."]}}